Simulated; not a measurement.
{"material": "amorphous NbYO₄ on 4H-SiC", "family": "amorphous insulators on GaN and silicon carbide", "design": {"channel": "4H-SiC", "host": "Y", "guest": "Nb", "share": 0.5, "nitrogen": 0}, "what": "one cell of amorphous NbYO₄", "formula": "Nb16Y16O64", "method": "Quenched from the melt with the learned potential PET-MAD, which also gave the vibrations, and relaxed with its cell in r²SCAN (our DFT code). The gap with vibrations is from one snapshot, so its difference from the gap at rest is noisy. A gap is at Γ. It passes over one filled level for every 20 anions, and up to as many empty ones that are spread over fewer than ten atoms. The number of empty levels that are passed over is 1 in r²SCAN, 3 in HSE06, and in dielectric-dependent PBE0 3 at rest and 3 in the snapshot. So those four gaps may not all end on the same level. With 1 empty level passed over in each, and the same filled ones, the gaps would be 3.84, 4.92, 5.75 and 5.53 eV. Our DFT code is version 0.2.0, and VASP is version 6.6.1, in our patched build r10. PET-MAD gives forces in two ways, as the gradient of its energy and by a quicker direct prediction, which needn't agree with it. This cell was quenched with the gradient, and the glasses in the method's own check against measurements with the direct forces. The optical permittivity is from r²SCAN in VASP.", "check_against_measurements": {"summary": "Barriers for holes were compared with 18 photoemission values from three groups, mostly of simple oxides on GaN. A change of insulator within one group's values was 0.63 eV off, against 1.03 eV for predicting no change, but among the metal oxides alone it was hardly better than predicting no change. Barriers for electrons failed the same check (1.6 eV off, no better than no change), and oxynitrides, the interface's own dipole and the other properties are unchecked.", "properties": {"barrier for holes": {"bar": "missed, with an error in a change of 0.63 eV, where 0.5 was allowed and predicting no change gives 1.03", "least_change_taken_as_resolved": "0.65 eV"}}, "failed": {"barrier for electrons": "an error in a change of 1.63 eV, against a bar of 0.50 and 1.60 for predicting no change"}}, "known_limit": "Against 12 measured cases on GaN and SiC, ten of this method's conduction edges were within about 0.8 eV, as often high as low. MgO's was about 3 eV too low, and that of an oxide of Al and Ti 1.5 eV too high. So a change in the barrier for electrons between insulators was no better than predicting none.", "caveats": ["By our own rule, a cell is partly crystallised if its cations' strongest Bragg peak is over half a perfect crystal's. Glassy ones have 0.15 to 0.4 of it, and some lie between.", "The hybrid's gaps of these glasses can miss those of real films by about 2 eV either way. Silica's is 9.9 eV against a measured 8.9 (Afanas'ev and Stesmans, 2000), and MgO's barriers on GaN are 2.3 eV for holes and 0.1 for electrons, against a measured 1.2 and 2.8 (Supardan and colleagues, 2019)."], "quench_ps": 13.8, "partly_crystallised": false, "density_g_cm3": 4.723, "optical_permittivity_zz": 3.902, "gap_ev": {"r2scan": 3.842, "hse06": 5.136, "dielectric_dependent_pbe0": 5.964, "dielectric_dependent_pbe0_with_vibrations": 5.689}, "cations": {"Nb": {"anions_around": 5.688, "median_bond_angstrom": 1.968}, "Y": {"anions_around": 7.188, "median_bond_angstrom": 2.318}}, "largest_force_left_ev_angstrom": 0.264, "structure_from_learned_potential": {"lattice_angstrom": [[11.335, 0.0, 0.0], [0.0, 11.335, 0.0], [0.0, 0.0, 11.335]], "sites_fractional": [["Nb", 0.0293, 0.3278, 0.6865], ["O", 0.2667, 0.5348, 0.1712], ["O", 0.7697, 0.1021, 0.8629], ["O", 0.8532, 0.8647, 0.7897], ["Nb", 0.1475, 0.8974, 0.2318], ["Y", 0.5209, 0.3171, 0.9668], ["Y", 0.626, 0.5319, 0.7245], ["Y", 0.5256, 0.7939, 0.8948], ["O", 0.357, 0.4022, 0.4188], ["O", 0.4389, 0.2994, 0.1861], ["O", 0.5949, 0.1872, 0.506], ["Y", 0.9236, 0.926, 0.4153], ["O", 0.4774, 0.9056, 0.0964], ["O", 0.0045, 0.0064, 0.8826], ["O", 0.2534, 0.1974, 0.4764], ["Y", 0.4554, 0.0841, 0.1756], ["Y", 0.3845, 0.743, 0.1704], ["O", 0.014, 0.1701, 0.679], ["Nb", 0.814, 0.7164, 0.908], ["O", 0.9417, 0.7847, 0.0108], ["O", 0.5, 0.4218, 0.6097], ["O", 0.7891, 0.2418, 0.2848], ["O", 0.606, 0.8936, 0.5126], ["O", 0.4543, 0.2389, 0.7995], ["O", 0.4371, 0.03, 0.3961], ["Nb", 0.3319, 0.3986, 0.2495], ["O", 0.2666, 0.0741, 0.2272], ["O", 0.6104, 0.1736, 0.0705], ["Y", 0.1325, 0.0185, 0.7096], ["Nb", 0.8463, 0.988, 0.9267], ["Nb", 0.9521, 0.7894, 0.6772], ["O", 0.7141, 0.8547, 0.9711], ["O", 0.5373, 0.7774, 0.3054], ["O", 0.3693, 0.4435, 0.9717], ["Nb", 0.6157, 0.5529, 0.1686], ["Nb", 0.2614, 0.0539, 0.4107], ["O", 0.3733, 0.1575, 0.0049], ["Nb", 0.3296, 0.5783, 0.8884], ["O", 0.9469, 0.391, 0.8088], ["O", 0.0465, 0.6442, 0.6024], ["Nb", 0.2347, 0.7068, 0.642], ["O", 0.9362, 0.5754, 0.3713], ["O", 0.7928, 0.8301, 0.3012], ["O", 0.1931, 0.7789, 0.1217], ["O", 0.6773, 0.6977, 0.8101], ["Y", 0.9157, 0.6703, 0.1911], ["Y", 0.4151, 0.8243, 0.4703], ["O", 0.2747, 0.6809, 0.4902], ["O", 0.8637, 0.7564, 0.5336], ["O", 0.1878, 0.3556, 0.6821], ["O", 0.4921, 0.9721, 0.8304], ["O", 0.6324, 0.0433, 0.2655], ["Y", 0.83, 0.4154, 0.9622], ["O", 0.6421, 0.4173, 0.4051], ["Y", 0.3556, 0.2821, 0.6243], ["Nb", 0.506, 0.4834, 0.4563], ["O", 0.559, 0.6756, 0.0741], ["O", 0.5288, 0.6386, 0.5049], ["O", 0.9891, 0.4982, 0.1125], ["O", 0.3005, 0.1122, 0.6985], ["O", 0.7904, 0.6028, 0.0282], ["O", 0.4764, 0.605, 0.8174], ["O", 0.0914, 0.9845, 0.1006], ["O", 0.1605, 0.5735, 0.9505], ["O", 0.7349, 0.6088, 0.262], ["Y", 0.1243, 0.8481, 0.9553], ["O", 0.2333, 0.0115, 0.8933], ["Nb", 0.9198, 0.5617, 0.5259], ["Nb", 0.6203, 0.0411, 0.4366], ["Nb", 0.3838, 0.0883, 0.8436], ["O", 0.195, 0.3226, 0.1949], ["Nb", 0.1383, 0.4557, 0.0644], ["O", 0.26, 0.5716, 0.7319], ["O", 0.2948, 0.8575, 0.3108], ["O", 0.345, 0.7292, 0.9594], ["Y", 0.6595, 0.8705, 0.1654], ["O", 0.0943, 0.0117, 0.3639], ["O", 0.6531, 0.4154, 0.0942], ["Y", 0.691, 0.7245, 0.4283], ["O", 0.9089, 0.6498, 0.789], ["O", 0.1175, 0.8105, 0.7483], ["O", 0.2498, 0.9457, 0.5345], ["O", 0.9377, 0.3879, 0.5476], ["O", 0.1231, 0.3192, 0.9786], ["O", 0.0235, 0.8041, 0.2891], ["Nb", 0.7591, 0.1691, 0.1408], ["O", 0.7869, 0.068, 0.4546], ["O", 0.7596, 0.5572, 0.5665], ["Y", 0.1824, 0.1517, 0.0611], ["O", 0.861, 0.2515, 0.05], ["O", 0.8176, 0.0147, 0.1032], ["O", 0.9937, 0.9301, 0.5984], ["O", 0.3664, 0.7903, 0.6764], ["O", 0.6687, 0.4081, 0.8568], ["Y", 0.7657, 0.2763, 0.4613], ["O", 0.4781, 0.5307, 0.2664]]}, "structure_after_r2scan": {"lattice_angstrom": [[11.044, -0.065, 0.277], [-0.065, 11.291, -0.077], [0.277, -0.077, 11.097]], "sites_fractional": [["Nb", 0.0715, 0.2978, 0.6377], ["O", 0.2276, 0.5146, 0.2231], ["O", 0.7746, 0.0791, 0.8577], ["O", 0.8448, 0.8403, 0.7973], ["Nb", 0.1204, 0.8864, 0.2388], ["Y", 0.5358, 0.3498, 0.9505], ["Y", 0.6544, 0.5319, 0.7173], ["Y", 0.5262, 0.8216, 0.9418], ["O", 0.349, 0.4332, 0.4689], ["O", 0.4325, 0.2935, 0.2432], ["O", 0.5464, 0.2059, 0.4865], ["Y", 0.9232, 0.0224, 0.4654], ["O", 0.5077, 0.9205, 0.1091], ["O", 0.0174, 0.9962, 0.8677], ["O", 0.2515, 0.2421, 0.4272], ["Y", 0.4616, 0.0991, 0.1643], ["Y", 0.3424, 0.6851, 0.2085], ["O", 0.043, 0.1358, 0.6039], ["Nb", 0.7976, 0.6973, 0.9256], ["O", 0.9468, 0.763, 0.9993], ["O", 0.5465, 0.4324, 0.5701], ["O", 0.7715, 0.2778, 0.2741], ["O", 0.5719, 0.9334, 0.5285], ["O", 0.4852, 0.2383, 0.7848], ["O", 0.419, 0.0402, 0.3706], ["Nb", 0.3097, 0.3811, 0.3008], ["O", 0.2641, 0.0556, 0.2021], ["O", 0.6122, 0.1995, 0.0591], ["Y", 0.1556, 0.9893, 0.6986], ["Nb", 0.8567, 0.9772, 0.9298], ["Nb", 0.9411, 0.7593, 0.6816], ["O", 0.7237, 0.8477, 0.9964], ["O", 0.5212, 0.7518, 0.3438], ["O", 0.3489, 0.4462, 0.0155], ["Nb", 0.6194, 0.5781, 0.1978], ["Nb", 0.2497, 0.0846, 0.3773], ["O", 0.375, 0.1637, 0.9913], ["Nb", 0.3329, 0.5611, 0.8917], ["O", 0.9672, 0.3522, 0.754], ["O", 0.0595, 0.6417, 0.5738], ["Nb", 0.2249, 0.6828, 0.6245], ["O", 0.9174, 0.55, 0.3499], ["O", 0.7627, 0.9286, 0.3868], ["O", 0.1551, 0.7404, 0.1344], ["O", 0.6466, 0.6862, 0.8469], ["Y", 0.9448, 0.656, 0.1752], ["Y", 0.3958, 0.8625, 0.4692], ["O", 0.322, 0.6626, 0.4792], ["O", 0.8326, 0.6809, 0.5698], ["O", 0.2191, 0.3253, 0.6937], ["O", 0.5132, 0.9732, 0.8267], ["O", 0.6351, 0.0724, 0.2647], ["Y", 0.8862, 0.4182, 0.9246], ["O", 0.6424, 0.5312, 0.3769], ["Y", 0.3996, 0.286, 0.6093], ["Nb", 0.4811, 0.5543, 0.4651], ["O", 0.5277, 0.6727, 0.1017], ["O", 0.5515, 0.6628, 0.5742], ["O", 0.0024, 0.4808, 0.0978], ["O", 0.3253, 0.1031, 0.682], ["O", 0.7893, 0.5853, 0.0479], ["O", 0.4769, 0.496, 0.8195], ["O", 0.0867, 0.9551, 0.0898], ["O", 0.1646, 0.5426, 0.9322], ["O", 0.7474, 0.7045, 0.2426], ["Y", 0.1405, 0.8186, 0.9511], ["O", 0.2525, 0.9923, 0.8846], ["Nb", 0.9359, 0.53, 0.5053], ["Nb", 0.6273, 0.0624, 0.4386], ["Nb", 0.4045, 0.0916, 0.8299], ["O", 0.1965, 0.2966, 0.1905], ["Nb", 0.1582, 0.422, 0.0704], ["O", 0.2835, 0.5721, 0.72], ["O", 0.2667, 0.8384, 0.312], ["O", 0.343, 0.7207, 0.9464], ["Y", 0.6809, 0.888, 0.191], ["O", 0.0757, 0.0366, 0.3374], ["O", 0.6203, 0.4383, 0.1217], ["Y", 0.6911, 0.7523, 0.4449], ["O", 0.8831, 0.6113, 0.7979], ["O", 0.0987, 0.7687, 0.7567], ["O", 0.2237, 0.9818, 0.5036], ["O", 0.0464, 0.4014, 0.5044], ["O", 0.1212, 0.2977, 0.9707], ["O", 0.9845, 0.8133, 0.3023], ["Nb", 0.7586, 0.1907, 0.1341], ["O", 0.7693, 0.1447, 0.4895], ["O", 0.8011, 0.4464, 0.5698], ["Y", 0.1787, 0.1246, 0.0374], ["O", 0.8673, 0.2619, 0.0319], ["O", 0.8231, 0.0289, 0.1054], ["O", 0.9823, 0.893, 0.5934], ["O", 0.2974, 0.8274, 0.6526], ["O", 0.7049, 0.4142, 0.8588], ["Y", 0.6943, 0.3376, 0.4472], ["O", 0.4443, 0.5339, 0.2854]]}, "run_times": ["r²SCAN and HSE06 on the channel's crystal in our DFT code (8 atoms): 8 s on 16 vCPUs (Intel Xeon).", "melt and quench of the insulator on the channel with PET-MAD, 10 runs (270 atoms): 675 to 1,665 s each on 16 vCPUs (AMD EPYC, Intel Xeon).", "r²SCAN relaxation of the stack in our DFT code, 10 runs (366 atoms): 184 to 508 s each on 16 vCPUs (AMD EPYC, Intel Xeon).", "melt, quench and vibrations of the glass with PET-MAD, on its energy's gradient, 6 runs (96 atoms): 2,580 to 2,830 s each on 4 vCPUs (AMD EPYC).", "r²SCAN relaxation of the glass in our DFT code, 6 runs (96 atoms): 175 to 1,044 s each on 16 vCPUs (AMD EPYC, Intel Xeon).", "levels of the glass in our DFT code, once with HSE06 and twice with dielectric-dependent PBE0, 6 runs (96 atoms): 197 to 313 s each on 16 vCPUs (AMD EPYC)."]}